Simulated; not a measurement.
{"formula": "PrGa6", "space_group": "P4/nbm", "property": "orbital make-up of the electronic states", "method": {"name": "r²SCAN, with Löwdin's projections of the states", "program": "our DFT code", "known_error": "In our tests on 61 crystals, our DFT code and VASP agreed within 0.05 eV on a centre and 1 point on a share nine times in ten, but another choice of orbitals often changes a share by 10 to 60% of itself, and typically moves a centre by 0.1 eV, or by 0.3 for an early metal's d and 0.7 for a metal's p."}, "notes": ["Our DFT code projects the states on free atoms' orbitals, made orthogonal by Löwdin's method, and our own script averages over energy, so counts and shares are approximate.", "A shell's centre is the mean energy of the middle 80% of its filled states, over all its element's atoms, and its marks are the means around their 10% and 90% points. Its count includes its share of the bonds, so a formally empty shell has one too.", "Energies are from the Fermi level, and states are counted down to −17 eV. A shell may have gaps between its marks, so its centre is a mean and needn't be a level. Weight in a distant band can pull a mark far out, and the centre too.", "Densities of states are of both spins, and are converged to about 5%, except beside narrow peaks and in dips. Those at the Fermi level are averaged over about 0.1 eV, so beside a steep edge they take in its tail.", "The rest of the states lies in shells that aren't named, such as most elements' outer s, or in no orbital, as between the atoms. Most metals' empty p shells aren't projected on, so their neighbours' counts and shares take in part of that weight.", "The d shell of Pr is wide enough to take in part of the neighbours' states, so its weight in the filled states and at the Fermi level can be too high.", "The remaining notes are on the crystal's structure and ground state.", "Pr is calculated as trivalent, with its 4f electrons held in the core, so their moment and levels are left out. Its PAW file is pslibrary's, regenerated with an added f projector that was set by agreement with VASP."], "structure": {"origin_choice": 2, "cell": {"a": 6.043, "c": 7.62}, "sites": [["Pr", "2c", 0.75, 0.25, 0], ["Ga", "4g", 0.25, 0.25, 0.1612], ["Ga", "8m", 0.0381, 0.9619, 0.3447]], "relaxed_in": "r²SCAN", "starting_structure": "a calculated one from the Materials Project"}, "values": {"filled_shells": {"Pr 5d": {"electrons_per_atom": 2.3, "centre_eV": -2.51, "lower_mark_eV": -7.3, "upper_mark_eV": -0.5}, "Ga 4s": {"electrons_per_atom": 1.0, "centre_eV": -6.72, "lower_mark_eV": -10.1, "upper_mark_eV": -2.5}, "Ga 4p": {"electrons_per_atom": 2.0, "centre_eV": -3.71, "lower_mark_eV": -8.6, "upper_mark_eV": -1.1}}, "states_at_the_fermi_level_per_eV_per_atom": 0.13, "mean_states_per_eV_per_atom_in_ranges_from_the_fermi_level": {"−1.5 to 0 eV": 0.32, "−0.3 to 0 eV": 0.12, "0 to 0.3 eV": 0.14, "0 to 1.5 eV": 0.35}, "shares_at_the_fermi_level_percent": {"Ga 4p": 50, "Pr 5d": 30, "Ga 4s": 17, "the rest": 3}, "states_at_the_fermi_level_per_eV_per_atom_of_its_element": {"Pr 5d": 0.27, "Ga 4s": 0.026, "Ga 4p": 0.074}}, "ground_state": {"method": "r²SCAN", "program": "our DFT code", "energy_above_hull_meV_per_atom": 0, "magnetic_order_without_4f_moments": "none"}, "notes_on_the_results": {"notes": ["Within 1.5 eV of the Fermi level the density of states, per eV and atom and averaged over about 0.1 eV, is highest (0.63) at +1.20 eV. Within 1.5 eV of the Fermi level it is lowest (0.11) at −0.05 eV."]}, "run_times": {"this_property": ["Our DFT code, r²SCAN single point with density of states (14 atoms, 180 k-points, 1,089-point k-mesh for the density of states): 23 s on 16 vCPUs (AMD EPYC)."]}}